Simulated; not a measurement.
{"formula": "MnCuSb2", "space_group": "P-3m1", "property": "Mössbauer parameters", "of": {"nucleus": "121Sb"}, "method": {"name": "r²SCAN", "program": "dft", "known_error": "In our tests its isomer shifts missed 16 measured ones by 0.5 mm/s on average, and its quadrupole couplings missed 83 measured ones of various elements, three of them Sb's, by 10% in the median."}, "notes": ["The parameters are for atoms at rest. Velocities are for the γ ray of 37.13 keV. The coupling is eQVzz, for the ground level's tabulated quadrupole moment Q of −543 mb (Stone, IAEA, INDC(NDS)-0833, 2021).", "The hyperfine field rests on the calculated magnetic order, leaves out its orbital and dipolar parts, and isn't given as a value. At Sb in Pd₂MnSb it was 15% too large (Phys. Rev. C 13, OSTI 7362589).", "The isomer shift is against InSb, from the density at the nucleus by a straight line that is fitted to the measured shifts of 16 sites. In our tests that line put InSb itself at +0.47 mm/s, and not at zero. How well it ranks similar crystals hasn't been tested.", "Spin–orbit coupling is left out, which can move the gradients at and beside Sb. In our tests it moved some heavy elements' by next to nothing, and Bi's in Bi₂Se₃ by over half.", "The gradients are those of the magnetic state, whose order, uneven filling of the orbitals or slight distortion can give a site a gradient or an asymmetry that the structure's symmetry forbids.", "The remaining notes are on the crystal's structure and ground state.", "r²SCAN can give a metal moments that are too large, or that the real one lacks, and can choose the wrong order."], "structure": {"cell": {"a": 4.136, "c": 5.46}, "sites": [["Mn", "1a", 0, 0, 0], ["Cu", "1b", 0, 0, 0.5], ["Sb", "2d", "1/3", "2/3", 0.248]], "relaxed_in": "r²SCAN", "starting_structure": "a calculated one, made by putting other elements into a structure from the Materials Project or the Crystallography Open Database and relaxing it with the learned potential PET-OMat"}, "values": {"sites": {"Sb": {"isomer_shift_mm_per_s": -0.56, "quadrupole_coupling_mm_per_s": -4.27, "Vzz_1e21_V_per_m2": 9.74, "asymmetry": 0, "Vzz_axis": "along c", "contact_hyperfine_field_T": null}}}, "ground_state": {"method": "r²SCAN", "program": "dft", "energy_above_hull_meV_per_atom": 45, "magnetic_order": "antiferromagnetic"}, "notes_on_the_results": {"notes": ["At Sb the calculation gives a contact hyperfine field of size 40.6 T.", "By Löwdin's projections, Sb's valence shell holds 1.78 s and 3.72 p electrons, of which the p orbital along the axis of Vzz holds 1.17 electrons, and the two across it 1.27 each on average. These counts move charge from anions to cations, so they compare only between sites with like neighbours, and to about 0.03 electron. In our tests an imbalance of under 0.2 electron followed the gradient poorly. In a few test crystals an s electron was worth about −19 mm/s of shift, and a p electron +1."]}, "run_times": {"this_property": ["r²SCAN single point with electric field gradients, 2 runs (8 atoms, spin-polarised): 19 s (1,125 k-points) and 40 s (3,087 k-points) on 16 vCPUs (AMD EPYC).", "r²SCAN single point (8 atoms, 576 k-points, spin-polarised): 14 s on 16 vCPUs (AMD EPYC).", "Together these used 19 vCPU-minutes."]}}